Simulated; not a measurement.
{"formula": "CuNiSbS4", "space_group": "Imma", "property": "magnetic ordering temperature, exchange couplings and magnons", "method": {"name": "r²SCAN linear response, with a classical Monte Carlo", "program": "The DFT code and UppASD 6.0.2"}, "notes": ["These values belong to the calculated collinear order, which may well not be the real one, and another order would have others.", "The spins are turned slightly, with all the electrons free to relax, and the energy is mapped on E = −Σ J e·e over pairs of unit vectors, so a positive J favours parallel spins.", "The model leaves out anisotropy, which can hold a collinear order against a small gain.", "The Curie–Weiss temperature is much rougher than an ordering temperature, and can have the wrong sign where couplings compete.", "A coupling's neighbours are the number of such pairs that an atom of its first site has, on average.", "With the same couplings, quantum spins S would have mean-field and Curie–Weiss temperatures (S + 1)/S times as large as these classical ones.", "The values leave out spin–orbit coupling.", "The remaining notes are on the crystal's structure and ground state.", "r²SCAN can choose the wrong magnetic order, or give one to a crystal that really has none."], "caution": "Some of these results are doubtful; see the notes after them.", "values": {"neel_temperature_K": null, "mean_field_temperature_K": null, "curie_weiss_temperature_K": -116, "model_keeps_the_order": false, "magnon_bandwidth_meV": null, "mean_spins_with_what_they_induce_μB": {"Ni": 1.89}, "chief_couplings": [{"pair": "Ni–Ni", "distance_Å": 3.56, "neighbours": 2, "spins": "opposed", "J_meV": 0.91}, {"pair": "Ni–Ni", "distance_Å": 6.19, "neighbours": 4, "spins": "parallel", "J_meV": 0.17}, {"pair": "Ni–Ni", "distance_Å": 7.12, "neighbours": 2, "spins": "parallel", "J_meV": -1.03}, {"pair": "Ni–Ni", "distance_Å": 7.14, "neighbours": 8, "spins": "opposed", "J_meV": -3.35}, {"pair": "Ni–Ni", "distance_Å": 7.28, "neighbours": 2, "spins": "parallel", "J_meV": -1.59}, {"pair": "Ni–Ni", "distance_Å": 10.01, "neighbours": 2, "spins": "parallel", "J_meV": 0.39}]}, "structure": {"cell": {"a": 7.115, "b": 7.276, "c": 10.009}, "sites": [["Cu", "4e", 0, 0.25, 0.6464], ["Ni", "4c", 0.25, 0.25, 0.25], ["Sb", "4a", 0, 0, 0], ["S", "8h", 0, 0.0248, 0.2478], ["S", "8i", 0.2456, 0.25, 0.4927]], "relaxed_in": "r²SCAN", "starting_structure": "a calculated one from the Alexandria database"}, "ground_state": {"method": "r²SCAN", "program": "dft", "energy_above_hull_meV_per_atom": 25, "magnetic_order": "antiferromagnetic"}, "notes_on_the_results": {"notes": ["In this calculation it is an insulator, with a gap of 0.14 eV. That is judged on a k-mesh, between whose points so narrow a gap may close.", "All of one atom's couplings add up to: Ni +20.4 meV. In such a sum each counts as positive where it favours this order. The model fades them out between 7 and 14 Å, and each sum is of the faded ones, though the chief couplings are given whole. In the model, parallel spins lie 25 meV per spin above this order, with the structure held.", "Cooled in UppASD, the model ends in another collinear order, 1.3 meV per spin below this order. That gain is 11.3% of the cooled state's energy. In that state the Ni–Ni pairs at 3.56 Å that are opposed in this order have a mean cosine of +1.00, and the Ni–Ni pairs at 6.19 Å that are parallel in this order have a mean cosine of −1.00.", "In a classical Monte Carlo (UppASD) the cooled state orders at 67 K, against 89 K in mean field. Since that state isn't the collinear order that was calculated, neither of its temperatures is given as a value.", "The response is on a k-mesh of 64 points, with a smearing of 0.05 eV. The DFT code warned that this smearing is too wide for a gap on that mesh, so the couplings may be far from those at 0 K.", "For Cr, Mn, Fe and Ni, r²SCAN's couplings are usually too strong (judging by Alaei et al., arXiv:2504.15764). Classical spins order too low, which partly hides that in the temperature.", "The remaining notes are on the crystal's structure and ground state.", "The ground state's band edges weren't searched for again with spin–orbit coupling, so its gap with that may be too wide.", "Calculated moments can open a gap as narrow as this crystal's in one that is really a metal, as r²SCAN's do in TaSe₂, though a real gap may also be wider."]}, "run_times": {"this_property": ["r²SCAN single point (28 atoms, 36 k-points, spin-polarised, light settings): 7 s on 16 vCPUs (AMD EPYC).", "r²SCAN single point with exchange couplings (28 atoms, 64 k-points, spin-polarised): 14 min on 16 vCPUs (Intel Xeon).", "UppASD, classical Heisenberg Monte Carlo temperature scan with the model's ground state (4 spins and 180 couplings per cell, supercells of some thousands of spins): 2.1 min on 2 vCPUs (AMD EPYC).", "Together these used 3.8 vCPU-hours."]}}